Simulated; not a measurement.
{"formula": "AgCuHgGeS4", "space_group": "I-4", "property": "point defect", "of": {"defect": "S vacancy"}, "method": {"name": "HSE06 supercell at one k-point, with the atoms held where r²SCAN left them after a search in PBEsol, and corrected for its size", "program": "VASP 6.6.1, with our DFT code for the band gap and the permittivities, and pydefect 0.10.1 for the correction", "known_error": "Seven anion vacancies' levels were 0.5 eV from measured ones on average."}, "notes": ["Charges from +2 to −2 were calculated, in a supercell of 48 atoms whose images lie 10.4 Å apart. There, at one mean-value k-point, away from Γ, VASP relaxed 16 defect structures with PBEsol, and then, with r²SCAN, the best at each charge that the defect held. A relaxation stops, often at its first step in the second functional, once it is predicted to gain under 4 meV more in the first or 8 meV in the second, and that gain is counted. One that runs out of steps may have up to 50 meV left. The size correction (after Kumagai and Oba) uses a static permittivity of 11.8 to 16.1 by axis, from our DFT code's perturbation theory with r²SCAN. That functional gives this crystal a direct gap of only 0.28 eV, so the permittivity is a rough one, from a coarse k-mesh that avoids the points of high symmetry.", "Only the nearest neighbours are listed, so longer bonds may be left out.", "The remaining notes are on the crystal's structure and ground state.", "r²SCAN puts Cu's and Ag's filled d levels too high, so such a compound's gap is typically 0.6 to 1.1 eV too narrow, and can close."], "caution": "Some of these results are doubtful; see the notes after them.", "structure": {"cell": {"a": 5.632, "c": 10.804}, "sites": [["Ag", "2a", 0, 0, 0], ["Cu", "2b", 0, 0, 0.5], ["Hg", "2c", 0, 0.5, 0.25], ["Ge", "2d", 0, 0.5, 0.75], ["S", "8g", 0.2051, 0.2579, 0.6237]], "relaxed_in": "r²SCAN", "starting_structure": "a calculated one from the Open Quantum Materials Database"}, "values": {"host_band_gap_eV": 1.04, "stable_charges": null, "transition_levels": [{"charges": "+1/0", "above_valence_band_eV": null, "below_conduction_band_eV": null}]}, "ground_state": {"method": "r²SCAN", "program": "our DFT code", "energy_above_hull_meV_per_atom": 6, "magnetic_order": "none"}, "notes_on_the_results": {"notes": ["VASP then ran HSE06 on four of the defect's structures and on the perfect cell, with the atoms held. Those are the states that were stable in r²SCAN or might become so, and the hybrid hasn't tested any other charge. The valence-band top is the perfect cell's highest level, moved by r²SCAN's step from its k-point to the true top, and the gap of 1.0 eV is HSE06's by our DFT code. These values leave out spin–orbit coupling, which narrows the ground state's gap by 0.03 eV.", "A carrier is widely spread in the hybrid. In so small a cell its exchange with itself and the size correction then make its level too deep, so that isn't settled.", "As the Fermi level rises through the gap, the defect's charge seems to go from +1 to 0. (+1/0) isn't settled, and came out 0.14 eV above the valence-band top and 0.90 eV below the conduction-band bottom. No negative state was found to be stable in the gap (though the crossing (0/−1) lies only 0.10 eV inside the conduction band).", "Counting from the valence-band top, the study from r²SCAN's energies, in the same gap, has (0/−1) at 1.02 eV.", "At a charge of +1, with one unpaired electron and 57% of the atoms' spin on two Cu, one Ge and three S, its nearest Ge (at first 2.25 Å away) moves about 0.35 Å inwards, its nearest Cu (at first 2.29 Å away) moves about 0.6 Å outwards, its nearest Ag (at first 2.53 Å away) moves about 0.55 Å outwards, and its nearest Hg (at first 2.59 Å away) moves about 0.6 Å outwards. At a charge of 0, one Hg atom nearby moves 1.2 Å towards the site, and then has 1 Ge at 2.69 Å and 2 S at 2.85 Å.", "At a charge of +1 a carrier has a wide orbital, which in so small a cell gains up to 0.13 eV too much by exchange with itself, so it may be bound that much less."]}, "run_times": {"this_property": ["Our DFT code, r²SCAN single point (8 atoms, 4×4×4 k-mesh): 8 s on 4 vCPUs (Intel Xeon Platinum 8488C).", "Our DFT code, HSE06 single point with band energies (8 atoms, 5×5×5 k-mesh, bands at 1 k-point): 70 s on 16 vCPUs (AMD EPYC).", "Our DFT code, r²SCAN single point with band energies (8 atoms, 5×5×5 k-mesh, bands at 4 k-points): 10 s on 4 vCPUs (AMD EPYC).", "Our DFT code, r²SCAN DFPT permittivity and Born charges with their ground state (8 atoms, 4×4×4 k-mesh): 6.6 min on 4 vCPUs (AMD EPYC).", "Our DFT code, r²SCAN DFPT Γ-point phonons with their ground state (8 atoms, 4×4×4 k-mesh): 6.0 min on 16 vCPUs (AMD EPYC).", "pydefect, finite-size charge corrections, 19 runs: 1 to 3 s each on 4 vCPUs, summing to 39 s.", "Its runs, timed or not, include those on the perfect crystal, and the semilocal search for the defect's structures."]}}